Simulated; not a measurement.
{"formula": "La2AlP3", "space_group": "C2/c", "property": "band gap under pressure", "method": {"name": "r²SCAN, from cells of slightly less and more volume with the shape and atoms relaxed, at 0 K", "program": "dft", "known_error": "In our tests of r²SCAN on nine mostly stiff crystals without moments, the gap's dE/d ln V was on average 1.0 eV from the measured one and its dE/dP 7 meV per GPa, though a soft crystal's error per GPa can be many times that."}, "caution": "Some of these results are doubtful; see the notes after them.", "values": {"gap_slope_with_pressure_meV_per_GPa": -7.6, "gap_slope_with_log_volume_eV": 0.52, "least_direct_gap_slope_with_log_volume_eV": 1.4, "hydrostatic_bulk_modulus_GPa": 68.9}, "structure": {"cell": {"a": 6.441, "b": 12.911, "c": 14.133, "beta": 94.57}, "sites": [["La", "8f", 0.2312, 0.21, 0.342], ["La", "8f", 0.2459, 0.1008, 0.9276], ["Al", "8f", 0.2261, 0.4967, 0.8433], ["P", "4e", 0, 0.0167, 0.25], ["P", "4e", 0, 0.3964, 0.25], ["P", "8f", 0.1908, 0.3165, 0.8694], ["P", "8f", 0.2335, 0.1029, 0.5234]], "relaxed_in": "r²SCAN", "starting_structure": "a calculated one from the Alexandria database"}, "ground_state": {"method": "r²SCAN", "program": "dft", "energy_above_hull_meV_per_atom": 95, "band_gap_eV": 0.87, "magnetic_order": "none"}, "notes_on_the_results": {"notes": ["With 2% less and more volume (steps of 0.02 in ln V), and the shape and atoms relaxed, the pressure changes by +1.44 and −1.32 GPa, which is a bulk modulus of 68.9 GPa. Each 1% of volume changes a by 0.56%, b by 0.23% and c by 0.21%, and the angles too.", "The r²SCAN gap changes by −13 meV when squeezed and by +8 meV when stretched, so dE/d ln V is 0.52 eV and dE/dP is −7.6 meV per GPa. The two sides differ, so that slope is rough.", "The least direct gap changes by −30 meV when squeezed and by +26 meV when stretched, so its dE/d ln V is 1.40 eV and its dE/dP is −20.3 meV per GPa.", "A slope of under 1 eV in the volume is within the method's error, so even its sign is unsure.", "The remaining notes are on the crystal's structure and ground state.", "At its size, the gap in r²SCAN is typically 20 to 40% too narrow, by our tests, and can be under half the real one."]}, "run_times": {"this_property": ["r²SCAN relaxation in a fixed cell, 7 runs (24 atoms, 75 k-points): from 20 s (1 step) to 46 s (4 steps) on 16 vCPUs (AMD EPYC), summing to 4.0 min.", "r²SCAN single point with band energies, 3 runs (24 atoms, 40 k-points, bands at 31 k-points): 18 to 22 s each on 16 vCPUs (AMD EPYC), summing to 59 s.", "Together these used 80 vCPU-minutes."]}}